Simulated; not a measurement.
{"formula": "Pt2AuIn", "space_group": "P4/mmm", "property": "optical response and colour of a metal", "method": {"name": "r²SCAN", "program": "dft", "known_error": "In our tests on 21 metals, its reflectance near 633 nm missed the measured one by 4 percentage points in the median, but by 19 to 28 in copper, TiN and AuAl₂, and in an earlier test by 38 in VN."}, "notes": ["The spectrum is that of independent particles, without local fields or spin–orbit coupling. The free electrons' damping isn't calculated, but taken as 0.1 eV. The transitions between bands are smeared by 0.1 eV, and their lifetimes, which would smooth peaks and dips, are left out.", "A reflectance is a flat surface's at normal incidence, and the colour is that of its mirror reflection in daylight. They and ε are means over polarisations. The film is free-standing and has that mean ε, and the sunlight is AM1.5G. The sphere is far smaller than the wavelength, and a value for a range is a mean over photon energy.", "r²SCAN puts the filled d bands of Au too high, so any transitions from them begin too low, in a true metal by some tenths of an eV.", "The lowest plasmon is taken as the first energy at which ε₁ rises through zero with an ε₂ under 2, or under 5 if that zero is sharp. The strongest peak of energy loss can lie far higher. Over 8 eV ε₁ often grazes zero, so the plasmon can be many eV wide, and another zero could have counted. Its energy hasn't been tested against measurement."], "structure": {"cell": {"a": 4.13, "c": 3.929}, "sites": [["Pt", "2e", 0, 0.5, 0.5], ["Au", "1a", 0, 0, 0], ["In", "1c", 0.5, 0.5, 0]], "relaxed_in": "r²SCAN", "starting_structure": "a calculated one from the Alexandria database"}, "values": {"unscreened_plasma_energy_of_free_electrons_eV": 3.38, "least_unscreened_plasma_energy_over_polarisations_eV": 3.12, "polarisation_of_plasmon_and_onset": "along c", "lowest_plasmon_eV": 20.06, "interband_onset_eV": null, "reflectance_percent": {"450 nm": 55, "550 nm": 60, "633 nm": 64, "650 nm": 64}, "permittivity_at_633_nm": {"ε1": -7.7, "ε2": 25}, "interband_ε2": {"0.5 eV": 11, "0.75 eV": 28, "1 eV": 60, "1.25 eV": 62, "1.5 eV": 47, "2 eV": 24, "3 eV": 12, "5 eV": 6.6}, "plasmonic_quality_−ε1/ε2_at_633_nm": 0.31, "colour_CIELAB": {"L*": 82, "a*": 0, "b*": 5, "C*": 5}, "sunlight_absorbed_by_an_opaque_piece_percent": 38, "daylight_through_a_10_nm_film_percent": 21, "width_of_hyperbolic_range_eV": 0.0, "absorption_of_a_small_sphere_in_water_um2_per_um3": {"400 to 700 nm": 15, "700 to 1350 nm": 2.7}, "mean_interband_ε2_from_800_to_2500_nm": 45}, "ground_state": {"method": "r²SCAN", "program": "dft", "energy_above_hull_meV_per_atom": 11, "magnetic_order": "none"}, "notes_on_the_results": {"notes": ["The free electrons' plasma energy is 3.38 eV (3.1 across c and 3.8 along c). The plasmon is given for light polarised along c, where the crystal conducts best. That polarisation's ε₁ first rises through zero at 0.44 eV, but with an ε₂ of 26 that is too damped to count as a plasmon. The lowest zero that is sharp, or has little loss, is the plasmon at 20.06 eV.", "Up to 8 eV, the mean ε₂ of the transitions between bands has a local peak of 64 at 1.2 eV. For light polarised along c, the ε₂ of the transitions between bands is already over 1 at 0.3 eV, the lowest energy that is looked at, so no onset is given. A clear window, in which it stays under 1 just above the plasmon, is looked for only where the plasmon lies under 5 eV.", "At 633 nm, depending on the polarisation, it reflects 61% across c and 70% along c, a contrast of 9 points.", "The absorption of a small sphere of it in water has no strong, clear peak between 0.5 and 5 eV, but rises to 61 μm² per μm³ by 5 eV. The sphere's plasmon needs ε₁ near −3.5 and a small ε₂.", "From 6.28 eV to 6.97 eV, ε₁ is negative for one polarisation and positive for another, and that is the widest of several such stretches. But to count as hyperbolic it has to be larger in size than ε₂ in both, and no such range is 0.05 eV wide. Within that stretch it comes nearest at 6.49 eV, where ε is −0.64 + 6.8i across c and 0.60 + 6.2i along c."]}, "run_times": {"this_property": ["r²SCAN single point with independent-particle optics (4 atoms, 864 k-points, 67 bands, k·p interpolation between the k-points): 62 s on 4 vCPUs (AMD EPYC)."]}}